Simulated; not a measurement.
{"material": "amorphous Zr₇₈Ta₂₂ oxide", "family": "amorphous high-κ oxides", "design": {"base": "Zr", "second": "Ta", "second_percent": 22, "third": null, "third_percent": 0, "fourth": null, "fourth_percent": 0, "nitrogen": 0}, "nominal_atomic_percent": {"O": 67.85, "Ta": 7.07, "Zr": 25.08}, "method": "One cell of this glass, which learned potentials quenched from the melt and DFT then relaxed. One cell's values scatter about the glass's. Springs kept the hot anions from pairing. So fast a quench leaves more disorder than a real glass has, and the composition may really crystallise or unmix. VASP then calculated the cells in r²SCAN+rVV10 at one k-point, without spin. A cell counts as relaxed if no force is over 0.15 eV/Å. A learned potential proposes how the ions follow a strain or a field, and directions in which it slides are pinned. That can leave one cell's modulus a fifth too high. The moduli are Voigt's averages, an upper bound. Neighbours are counted within 1.32 times the cation's usual distance to its three nearest anions, and their means are over the cations. The mean bond length averages each kind of bond's median. The formation energy is from the elements' crystals and molecules, whose runs had their own cutoff and k-meshes, with no correction. The electrons' responses are plain r²SCAN's. The spectrum is of independent electrons on a finer mesh, with the empty bands raised by HSE06's shift. Tauc's line is fitted where α is 30,000 to 200,000 per cm, and no gap is given where it ends well below the cells' lowest transitions. The index is at 633 nm, from ε∞ in a finite field, with that spectrum's dispersion.", "check_against_measurements": {"summary": "Against measurements on dense films and bulk glasses of oxides and oxynitrides, this method's mean error, and its root-mean-square error in a change, were: density 1% low and 5% (45 cases); Young's modulus 18% low and 21% (29 cases); index 1% high and 3% (34 cases); dielectric constant κ 3% low and 37% (76 cases); Tauc gap 13% low and 23% (31 cases, and 1 with no value). Over amorphous materials of all sorts, they were 1% high and 2% for 50 bond lengths, and 1% high and 13% for 53 coordination numbers. No formation energy or thermal conductivity was compared.", "properties": {"density": {"bar": "met", "least_change_taken_as_resolved": "12%"}, "Young's modulus": {"bar": "missed, with an error in a change of 21% (23% among films), against a bar of 11% and 64% for predicting no change", "least_change_taken_as_resolved": "26%"}, "refractive index": {"bar": "missed, with an error in a change of 4.1% among films, against a bar of 3.5% and 19% for predicting no change", "least_change_taken_as_resolved": "7%"}, "dielectric constant κ": {"bar": "missed, with an error in a change of 37% (45% among films), against a bar of 15% and 90% for predicting no change", "least_change_taken_as_resolved": "57%"}, "Tauc gap": {"bar": "missed, with an error in a change of 23%, against a bar of 9% and 39% for predicting no change", "least_change_taken_as_resolved": "26%"}, "mean bond length": {"bar": "missed, with an error in a change of 2.7% among films, against a bar of 2% and 22% for predicting no change", "least_change_taken_as_resolved": "4%"}, "mean coordination number": {"bar": "missed, with an error in a change of 13% (15% among films), against a bar of 10% and 69% for predicting no change", "least_change_taken_as_resolved": "17%"}}}, "known_limit": "In the comparison with measurements, five of nine films with much La or Zr had a calculated κ of 1.6 to 1.8 times the measured one, though two of LaLuO₃ had a third too little. So a rise in κ that comes from adding either may not be real.", "atoms_in_the_cell": {"O": 65, "Ta": 6, "Zr": 25}, "density_g_per_cm3": 6.052, "youngs_modulus_gpa": 120.739, "mean_coordination": 6.258, "mean_bond_length_angstrom": 2.091, "formation_energy_ev_per_atom": -3.536, "bulk_modulus_gpa": 118.438, "shear_modulus_gpa": 45.387, "failures": [], "structure_from_the_learned_potential": {"cubic_cell_side_angstrom": 10.663, "positions_angstrom": {"O": [[3.555, 8.121, 6.36], [2.089, 4.082, 8.586], [4.855, 3.952, 2.483], [6.9, 3.102, 7.633], [7.451, 0.602, 7.027], [2.988, 10.337, 4.974], [5.174, 1.134, 10.214], [3.959, 7.202, 3.175], [6.071, 8.581, 2.695], [8.125, 6.535, 8.398], [10.6, 2.628, 8.702], [2.256, 6.812, 8.796], [6.655, 8.755, 5.159], [4.576, 2.482, 8.051], [5.088, 6.343, 0.499], [2.709, 7.404, 0.704], [6.626, 5.798, 3.295], [0.572, 5.827, 7.073], [8.237, 4.048, 2.458], [9.253, 4.345, 7.595], [10.33, 8.203, 8.789], [9.617, 5.428, 4.958], [1.268, 10.141, 0.113], [10.508, 3.233, 3.418], [2.617, 4.448, 5.921], [3.52, 9.955, 1.765], [1.346, 8.856, 2.834], [0.292, 5.791, 2.706], [7.007, 0.476, 1.662], [2.324, 1.81, 0.08], [2.2, 0.848, 7.494], [4.669, 5.824, 5.501], [4.387, 3.752, 10.549], [8.964, 9.206, 3.456], [0.816, 2.764, 5.737], [8.187, 6.023, 0.762], [9.962, 0.591, 6.214], [9.997, 3.033, 0.621], [2.968, 9.463, 8.954], [10.373, 5.574, 10.009], [6.163, 3.484, 5.022], [6.07, 0.692, 4.594], [1.163, 9.152, 6.833], [6.77, 3.011, 0.71], [1.753, 6.578, 4.805], [5.819, 7.615, 7.68], [8.589, 1.279, 3.505], [8.905, 8.536, 6.541], [4.938, 10.463, 7.089], [8.264, 9.03, 0.723], [10.537, 7.802, 0.715], [2.082, 4.773, 0.675], [7.639, 1.596, 9.537], [7.342, 5.926, 5.916], [3.927, 2.337, 5.519], [8.715, 2.774, 5.58], [9.979, 0.265, 8.811], [5.219, 9.317, 10.519], [6.49, 4.713, 9.573], [2.493, 4.394, 3.301], [4.266, 5.446, 8.097], [9.707, 0.587, 1.023], [7.678, 9.179, 8.953], [2.872, 1.66, 2.797], [0.522, 0.458, 3.505]], "Ta": [[5.98, 2.837, 9.453], [10.183, 1.785, 4.599], [10.175, 9.715, 7.353], [0.224, 4.562, 8.542], [2.371, 10.608, 3.282], [3.111, 9.859, 6.959]], "Zr": [[6.266, 5.727, 7.734], [6.714, 9.274, 7.112], [10.085, 9.438, 1.932], [9.875, 4.953, 1.296], [8.775, 2.119, 7.624], [1.383, 8.241, 9.965], [3.422, 5.57, 10.023], [0.886, 4.62, 4.64], [1.947, 6.937, 2.837], [8.778, 7.583, 10.082], [2.801, 6.336, 6.784], [2.725, 2.703, 7.152], [4.657, 8.131, 1.384], [4.228, 4.084, 4.489], [3.127, 3.298, 1.517], [7.875, 4.423, 4.493], [9.237, 6.464, 6.693], [3.478, 0.07, 10.488], [6.942, 10.414, 10.416], [5.696, 7.185, 4.367], [8.361, 2.069, 1.647], [5.831, 1.765, 6.23], [0.332, 1.341, 10.307], [7.166, 10.159, 3.514], [6.386, 4.896, 1.267]]}}, "structure_relaxed_by_dft": {"cubic_cell_side_angstrom": 10.653, "positions_angstrom": {"O": [[3.57, 8.116, 6.36], [2.101, 4.095, 8.597], [4.842, 3.952, 2.481], [6.892, 3.099, 7.636], [7.439, 0.599, 7.054], [2.976, 10.334, 4.985], [5.183, 1.13, 10.19], [3.961, 7.193, 3.172], [6.08, 8.564, 2.692], [8.113, 6.523, 8.388], [10.62, 2.624, 8.675], [2.219, 6.791, 8.778], [6.653, 8.754, 5.144], [4.561, 2.489, 8.051], [5.076, 6.335, 0.501], [2.714, 7.401, 0.695], [6.621, 5.781, 3.292], [0.567, 5.794, 7.04], [8.248, 4.04, 2.438], [9.241, 4.334, 7.595], [10.321, 8.2, 8.778], [9.599, 5.407, 4.958], [1.277, 10.127, 0.099], [10.508, 3.234, 3.424], [2.619, 4.442, 5.922], [3.529, 9.964, 1.753], [1.365, 8.847, 2.816], [0.268, 5.798, 2.741], [7.002, 0.475, 1.65], [2.328, 1.811, 0.087], [2.201, 0.841, 7.542], [4.668, 5.814, 5.506], [4.362, 3.753, 10.539], [8.978, 9.203, 3.458], [0.807, 2.762, 5.751], [8.18, 6.021, 0.765], [9.946, 0.59, 6.206], [9.999, 3.045, 0.596], [2.981, 9.419, 8.938], [10.337, 5.598, 9.984], [6.152, 3.486, 5.026], [6.082, 0.695, 4.597], [1.16, 9.134, 6.813], [6.735, 3.012, 0.715], [1.761, 6.578, 4.803], [5.817, 7.604, 7.677], [8.585, 1.289, 3.48], [8.882, 8.523, 6.532], [4.93, 10.459, 7.082], [8.277, 9.032, 0.716], [10.535, 7.775, 0.721], [2.038, 4.786, 0.691], [7.668, 1.617, 9.566], [7.336, 5.909, 5.905], [3.914, 2.329, 5.523], [8.69, 2.76, 5.575], [9.96, 0.268, 8.801], [5.222, 9.306, 10.508], [6.467, 4.717, 9.566], [2.483, 4.417, 3.299], [4.256, 5.451, 8.095], [9.714, 0.593, 1.021], [7.683, 9.163, 8.933], [2.864, 1.677, 2.813], [0.522, 0.461, 3.496]], "Ta": [[5.969, 2.836, 9.443], [10.165, 1.778, 4.597], [10.156, 9.695, 7.351], [0.225, 4.559, 8.541], [2.369, 10.597, 3.278], [3.104, 9.849, 6.957]], "Zr": [[6.249, 5.714, 7.722], [6.705, 9.267, 7.094], [10.092, 9.431, 1.928], [9.888, 4.956, 1.296], [8.78, 2.111, 7.627], [1.383, 8.221, 9.958], [3.402, 5.563, 10.011], [0.877, 4.625, 4.657], [1.949, 6.904, 2.823], [8.77, 7.56, 10.072], [2.796, 6.336, 6.769], [2.705, 2.702, 7.154], [4.655, 8.126, 1.382], [4.22, 4.076, 4.486], [3.109, 3.299, 1.522], [7.865, 4.409, 4.473], [9.221, 6.455, 6.682], [3.484, 0.065, 10.462], [6.951, 10.4, 10.391], [5.694, 7.177, 4.361], [8.347, 2.072, 1.611], [5.826, 1.77, 6.227], [0.343, 1.342, 10.29], [7.175, 10.153, 3.503], [6.384, 4.904, 1.262]]}}, "run_times": ["melt and quench on the learned potential PET-MAD-S 1.6 (with VASP's single points, to correct its pressure), 6 runs (96 to 103 atoms): 7,500 to 8,504 s each on 4 vCPUs (AMD EPYC).", "r²SCAN+rVV10 relaxation in VASP, 6 runs (96 to 103 atoms): 340 to 1,316 s each on 16 vCPUs (AMD EPYC, Intel Xeon).", "r²SCAN response to a field in VASP, 4 runs (96 to 103 atoms): 959 to 1,357 s each on 16 vCPUs (Intel Xeon).", "r²SCAN+rVV10 force constants in VASP, 4 runs (96 to 103 atoms): 494 to 808 s each on 16 vCPUs (AMD EPYC).", "r²SCAN+rVV10 elastic constants in VASP, 6 runs (96 to 103 atoms): 800 to 1,201 s each on 16 vCPUs (AMD EPYC, Intel Xeon).", "HSE06 levels in VASP, 4 runs (96 to 103 atoms): 168 to 245 s each on 16 vCPUs (Intel Xeon).", "r²SCAN optical spectrum in VASP, 4 runs (96 to 103 atoms): 633 to 1,052 s each on 16 vCPUs (AMD EPYC, Intel Xeon)."]}